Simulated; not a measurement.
{"formula": "Mo4Fe2N", "space_group": "Fd-3m", "property": "electric field gradients and quadrupole couplings", "method": {"name": "r²SCAN", "program": "dft", "known_error": "In our tests on 74 crystals, none a known magnet or with a U, 83 quadrupole couplings lay typically 10% from the measured ones, but small ones can be far off, and in four salts with nearly degenerate d orbitals Fe's Mössbauer splittings were mostly 1.6 to 3 times too large."}, "notes": ["The gradients are for atoms at rest. Vzz is the tensor's principal value of largest size. A coupling is the size of eQVzz/h, for the isotope's tabulated quadrupole moment Q (Stone, IAEA, INDC(NDS)-0833, 2021). A site's number counts its element's sites in the structure's order.", "The gradients are those of the magnetic state, whose order, uneven filling of the orbitals or slight distortion can give a site a gradient or an asymmetry that the structure's symmetry forbids. Where it makes a site's atoms differ, the largest is given. An NQR line leaves out the hyperfine field of that order, which would split it.", "The remaining notes are on the crystal's structure and ground state.", "r²SCAN can give a metal moments that are too large, or that the real one lacks, and can choose the wrong order.", "r²SCAN puts the magnetic metals Cr, Fe and Co too low in energy beside many of their compounds, so this crystal's energy above the hull may be too high."], "caution": "Some of these results are doubtful; see the notes after them.", "values": {"sites": {"Mo1": {"Vzz_1e21_V_per_m2": 0.26, "asymmetry": 0.0, "isotope": "95Mo", "quadrupole_coupling_size_MHz": 0.14, "highest_NQR_line_MHz": 0.042}, "Mo2": {"Vzz_1e21_V_per_m2": -4.55, "asymmetry": 0.52, "isotope": "95Mo", "quadrupole_coupling_size_MHz": 2.42, "highest_NQR_line_MHz": 0.693}, "Fe": {"Vzz_1e21_V_per_m2": null}, "N": {"Vzz_1e21_V_per_m2": 0.17, "asymmetry": 0.0, "Vzz_axis": "along ⟨111⟩", "isotope": "14N", "quadrupole_coupling_size_MHz": 0.085, "highest_NQR_line_MHz": 0.064}}}, "structure": {"origin_choice": 2, "cell": {"a": 11.298}, "sites": [["Mo", "16c", 0, 0, 0], ["Mo", "48f", 0.4334, 0.125, 0.125], ["Fe", "32e", 0.2088, 0.2088, 0.2088], ["N", "16d", 0.5, 0.5, 0.5]], "relaxed_in": "r²SCAN", "starting_structure": "a calculated one from the Materials Project"}, "ground_state": {"method": "r²SCAN", "program": "dft", "energy_above_hull_meV_per_atom": 81, "magnetic_order": "ferromagnetic"}, "notes_on_the_results": {"notes": ["In 10²¹ V/m², Vzz comes out as −0.01 (asymmetry 0.00) at Fe. That isn't given as a value, since it changes much with the k-points.", "At N, a coarser mesh of k-points changes the gradient by 8%.", "Among the atoms of N, Vzz lies along 4 different directions.", "By Löwdin's projections, N's p orbital along the axis of Vzz holds 1.38 electrons, and the two across it 1.37 each on average. These counts move charge from anions to cations, so they compare only between sites with like neighbours, and to about 0.03 electron. In our tests an imbalance of under 0.2 electron followed the gradient poorly.", "At Mo1 and Mo2, a coarser mesh of k-points may change the gradient by up to a quarter, or by 0.04 × 10²¹ V/m² where it is small."]}, "run_times": {"this_property": ["r²SCAN single point with electric field gradients, 2 runs (28 atoms, spin-polarised): 50 s (6×6×6 k-mesh) and 58 s (7×7×7 k-mesh) on 16 vCPUs (Intel Xeon).", "r²SCAN single point (28 atoms, 7×7×7 k-mesh, spin-polarised): 52 s on 16 vCPUs (Intel Xeon).", "Together these used 43 vCPU-minutes."]}}